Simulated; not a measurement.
{"formula": "Ba7Br2Cl12", "space_group": "P-6", "property": "band gap under pressure", "method": {"name": "r²SCAN+rVV10, from cells of slightly less and more volume with the shape and atoms relaxed, at 0 K", "program": "dft", "known_error": "In our tests of r²SCAN on nine mostly stiff crystals without moments, the gap's dE/d ln V was on average 1.0 eV from the measured one and its dE/dP 7 meV per GPa, though a soft crystal's error per GPa can be many times that."}, "notes": ["The remaining notes are on the crystal's structure and ground state.", "The gap of a halide in r²SCAN+rVV10 is typically 25 to 35% too narrow, by our tests."], "caution": "Some of these results are doubtful; see the notes after them.", "values": {"gap_slope_with_pressure_meV_per_GPa": null, "gap_slope_with_log_volume_eV": null, "least_direct_gap_slope_with_log_volume_eV": null, "hydrostatic_bulk_modulus_GPa": 34.8}, "structure": {"cell": {"a": 12.467, "c": 4.704}, "sites": [["Ba", "1a", 0, 0, 0], ["Ba", "3j", 0.4161, 0.1241, 0], ["Ba", "3k", 0.1272, 0.7118, 0.5], ["Br", "1c", "1/3", "2/3", 0], ["Br", "1f", "2/3", "1/3", 0.5], ["Cl", "3j", 0.1165, 0.2785, 0], ["Cl", "3j", 0.4335, 0.3753, 0], ["Cl", "3k", 0.0487, 0.437, 0.5], ["Cl", "3k", 0.2217, 0.127, 0.5]], "relaxed_in": "r²SCAN+rVV10", "starting_structure": "a calculated one from the Alexandria database"}, "ground_state": {"method": "r²SCAN+rVV10", "program": "dft", "energy_above_hull_meV_per_atom": 28, "band_gap_eV": 5.15, "magnetic_order": "none"}, "notes_on_the_results": {"notes": ["With 2% less and more volume (steps of 0.02 in ln V), and the shape and atoms relaxed, the pressure changes by +0.73 and −0.66 GPa, which is a bulk modulus of 34.8 GPa. Each 1% of volume changes a by 0.28% and c by 0.45%.", "The r²SCAN+rVV10 gap changes by −18 meV when squeezed and by +8 meV when stretched. Those make no single slope. The squeezed side alone gives a dE/d ln V of 0.88 eV and the stretched side 0.41, and neither counts as a result.", "The least direct gap changes by −18 meV when squeezed and by +8 meV when stretched. Those make no single slope. The squeezed side alone gives a dE/d ln V of 0.88 eV and the stretched side 0.41, and neither counts as a result."]}, "run_times": {"this_property": ["r²SCAN+rVV10 relaxation in a fixed cell, 5 runs (21 atoms, 72 k-points): from 12 s (1 step) to 37 s (3 steps) on 16 vCPUs (Intel Xeon), summing to 2.0 min.", "r²SCAN+rVV10 single point with band energies, 3 runs (21 atoms, 20 k-points): from 13 s (bands at 34 k-points) to 35 s (bands at 28 k-points) on 16 vCPUs (Intel Xeon), summing to 65 s.", "Together these used 50 vCPU-minutes."]}}